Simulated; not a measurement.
{"formula": "Na2Zn2O3", "space_group": "P4_32_12", "property": "vacancy", "of": {"defect": "Na vacancy", "charge": 0}, "method": {"name": "r²SCAN supercell, relaxed in a fixed cell", "program": "dft", "known_error": "In 25 pure metals the vacancy's energy was 0.3 eV from the measured one on average and up to 1.1 eV off, and five vacancies other than O's in compounds with a gap were 0.2 to 1.1 eV too low; no alloy or metallic compound was checked, and of magnetic compounds only two oxides, whose O vacancies were 0.3 and 0.9 eV too high."}, "notes": ["It is in a supercell of 112 atoms that repeats every 12.3 Å.", "In the compound the chemical potential of Na is at most its element's, and wherever it is lower, the vacancy costs less by as much.", "Only the neutral defect was calculated, though in a crystal with a gap a charged one may cost less.", "The remaining notes are on the crystal's structure and ground state.", "The gap of an oxide of Zn, Cd, In or tetravalent Sn in r²SCAN is often half the real one."], "caution": "Some of these results are doubtful; see the notes after them.", "values": {"formation_energy_with_its_atom_put_in_its_element_eV": 3.41, "the_same_with_no_atom_moved_eV": 4.02, "element_as": "bcc Na (space group Im-3m)", "change_of_net_moment_muB": null}, "structure": {"cell": {"a": 6.16, "c": 9.347}, "sites": [["Na", "8b", 0.0332, 0.2442, 0.3544], ["Zn", "8b", 0.0438, 0.2453, 0.8858], ["O", "4a", 0.6769, 0.6769, 0], ["O", "8b", 0.0122, 0.7419, 0.594]], "relaxed_in": "r²SCAN", "starting_structure": "a calculated one from the Materials Project"}, "ground_state": {"method": "r²SCAN", "program": "dft", "energy_above_hull_meV_per_atom": 0, "magnetic_order": "none"}, "notes_on_the_results": {"notes": ["Relaxing moves the nearest atoms: 4 O by 0.10 to 0.47 Å outwards. The distances that shorten by 0.4 Å or more, to under 3.6 Å, are 1 Na–O from 2.91 to 2.44 Å, 1 Na–O from 3.94 to 3.48 Å and 1 O–O from 3.97 to 3.54 Å.", "It has no moment in this cell, where both spins share an odd number of electrons equally, though a lone vacancy would have at least one unpaired. The crystal's gap in r²SCAN is 1.80 eV, and the vacancy leaves 1.0 holes in the valence band or near it. Electrons or holes crowd the band of so small a cell, and an estimate of that, 0.06 eV, has been taken off the energy.", "Many real oxides, nitrides and halides trap a hole on one or two anions beside a cation's vacancy, and a functional without exact exchange tends to spread it. So such a vacancy's empty levels may lie much deeper in the gap, and nothing here shows that it is a shallow acceptor.", "A learned potential (PET-OMat) gave DFT its first guess, and found no other low minimum by pushing the atoms around this vacancy. From the undistorted crystal, DFT reached the same energy."]}, "run_times": {"this_property": ["The learned potential PET-OMat, relaxations of a supercell with a vacancy (111 atoms, 1 defect position): 86 s on 16 vCPUs (AMD EPYC).", "r²SCAN relaxation in a fixed cell, 3 runs (9 k-points): from 70 s (112 atoms, 4 steps) to 2.1 min (111 atoms, 6 steps) on 16 vCPUs (Intel Xeon), summing to 4.8 min.", "r²SCAN single point, 6 runs (111 atoms): from 66 s (9 k-points) to 3.4 min (9 k-points, spin-polarised) on 16 vCPUs (Intel Xeon), summing to 13 min.", "r²SCAN single point, 2 runs (28 atoms): 25 s (36 k-points) and 33 s (64 k-points) on 4 vCPUs (Intel Xeon).", "Together these used 5.1 vCPU-hours.", "Its runs, timed or not, include those on the perfect crystal, but not any shared ones behind its element's energy."]}}